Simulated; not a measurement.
{"formula": "LiLa2ScS5", "space_group": "Cmc2_1", "property": "relaxed structure and formation energy", "method": {"name": "r²SCAN", "program": "dft", "known_error": "On compounds other than oxides and halides in our tests, it missed measured formation enthalpies by 0.06 eV per atom and volumes by 1.6% on average. Its competing phases and elements may have used any of our builds. Put on one zero, their energies agreed within 0.13 meV per atom in nine of ten, but about one magnetic run in fifty ended in another state."}, "notes": ["A learned potential took the relaxation's first steps, and DFT finished it. No distortion of lower symmetry was looked for, except any that an order of spins or orbitals brings, so the crystal may be unstable against one.", "The hull is built from a list of measured and predicted phases of these elements, in the same method. Most of those were relaxed by a learned potential and then loosely by DFT, which in a few left the potential's cell as it was.", "In our tests the cohesive energies of 22 transition metals missed by 0.4 eV per atom on average, and a compound carries its elements' errors in proportion.", "A label such as La1 counts that element's sites, in the structure's order.", "Our list of phases has no other structure of this formula, so none was compared.", "The gap in r²SCAN is typically 20 to 30% too narrow, by our tests."], "values": {"formation_energy_eV_per_atom": -2.254, "energy_above_hull_meV_per_atom": 43, "cohesive_energy_eV_per_atom": 5.39, "band_gap_eV": 1.13, "gap_is_direct": false, "least_direct_gap_eV": 1.23, "density_g_per_cm3": 4.2, "volume_Å3_per_atom": 21.51, "magnetic_order": "none", "dimensions_of_bonding": 3, "is_polar": true, "nearest_neighbours_Å": {"Li–S": 2.3, "Sc–S": 2.47, "La–S": 2.89}, "neighbours": {"Li": "5 S (3 at 2.30 to 2.33, 1 at 2.67 and 1 at 3.13 Å) [distorted LiS₅ trigonal bipyramid; 1 more S at 3.61 Å]", "La1 and La2": "8 S at 2.89 to 3.20 Å", "Sc": "6 S at 2.47 to 2.67 Å [ScS₆ octahedron, angles 83 to 98°]", "S1": "1 Li at 2.33 Å and 4 La (2 at 2.89 and 2 at 2.91 Å)", "S2": "1 Sc at 2.60 Å, 4 La (2 at 3.01 and 2 at 3.07 Å) and 1 Li at 3.13 Å", "S3": "2 Sc at 2.65 Å, 1 Li at 2.67 Å and 3 La (1 at 3.06 and 2 at 3.20 Å)", "S4": "2 Sc at 2.67 Å (97° apart) and 3 La (1 at 2.94 and 2 at 2.99 Å)", "S5": "2 Li at 2.30 Å, 1 Sc at 2.47 Å and 2 La at 3.03 and 3.10 Å"}, "shortest_distances_of_other_pairs_Å": {"Li–Sc": 3.26, "La–Sc": 3.65, "Li–La": 3.98, "Li–Li": 3.99, "La–La": 3.99, "Sc–Sc": 3.99}, "lowest_mixture_of_other_formulas": [{"formula": "La2S3", "space_group": "Pnma", "share_of_atoms": 0.556, "formation_energy_eV_per_atom": -2.517, "structure_is_from": "the Materials Project"}, {"formula": "LiScS2", "space_group": "R-3m", "share_of_atoms": 0.444, "formation_energy_eV_per_atom": -2.023, "structure_is_from": "the Materials Project"}], "energy_above_that_mixture_meV_per_atom": 43}, "structure": {"cell": {"a": 3.986, "b": 16.471, "c": 11.794}, "sites": [["Li", "4a", 0, 0.0458, 0], ["La", "4a", 0, 0.3711, 0.1614], ["La", "4a", 0, 0.393, 0.7793], ["Sc", "4a", 0, 0.3006, 0.4551], ["S", "4a", 0, 0.0028, 0.6855], ["S", "4a", 0, 0.1427, 0.4644], ["S", "4a", 0, 0.1905, 0.1021], ["S", "4a", 0, 0.2157, 0.8067], ["S", "4a", 0, 0.4458, 0.4031]], "relaxed_in": "r²SCAN", "before_relaxation": {"source": "a calculated one from the Alexandria database", "space_group": "Cmc2_1", "cell": {"a": 3.99, "b": 16.451, "c": 11.79}, "sites": [["Li", "4a", 0, 0.0471, 0], ["La", "4a", 0, 0.371, 0.161], ["La", "4a", 0, 0.3933, 0.7793], ["Sc", "4a", 0, 0.3004, 0.4546], ["S", "4a", 0, 0.003, 0.6859], ["S", "4a", 0, 0.1421, 0.4643], ["S", "4a", 0, 0.1901, 0.1024], ["S", "4a", 0, 0.2157, 0.806], ["S", "4a", 0, 0.4457, 0.4012]]}}, "notes_on_the_results": {"notes": ["Through its 5 S, Li shares edges with 6 La and 2 Sc, and corners with 2 Li (Li–S–Li 120°), 3 La and 1 Sc. Through its 8 S, La1 shares faces with 3 La and 1 Sc, edges with 2 Li, 3 La and 2 Sc, and corners with 3 Li, 4 La and 2 Sc. Through its 8 S, La2 shares faces with 3 La, edges with 4 Li, 3 La and 3 Sc, and corners with 4 La and 3 Sc. Through its 6 S, Sc shares a face with 1 La, edges with 2 Li, 5 La and 2 Sc, and corners with 1 Li and 5 La.", "The formation energy is relative to bcc Li, double hcp La, hcp Sc (ferromagnetic in r²SCAN, unlike the real metal; the moments lower that metal by about 40 meV per Sc atom) and orthorhombic S₈.", "No moments survive from a start with parallel spins.", "The band gap is indirect, from Γ to the zone-boundary point k = (0, 1, 0). The least direct gap lies at the zone-boundary point k = (0, 1, 0). Here k is in the reciprocal axes of the conventional cell."]}, "run_times": {"relaxation_and_ground_state": ["The learned potential PET-MAD, first guess at the structure, which DFT may not use (18 atoms): 7 s on 4 vCPUs (AMD EPYC).", "r²SCAN single point, 2 runs (18 atoms): 41 s (24 k-points, spin-polarised) and 41 s (120 k-points) on 4 vCPUs (Intel Xeon).", "r²SCAN relaxation (18 atoms, 24 k-points, 6 steps): 31 s on 4 vCPUs (Intel Xeon).", "r²SCAN single point with band energies (18 atoms, 24 k-points, bands at 48 k-points): 23 s on 16 vCPUs (Intel Xeon).", "r²SCAN single point with band energies (18 atoms, 24 k-points, bands at 8 k-points): 22 s on 4 vCPUs (Intel Xeon).", "Together these used 16 vCPU-minutes."]}}